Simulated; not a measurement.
{"formula": "K2MnZr2Se6", "space_group": "C2/m", "property": "relaxed structure and formation energy", "method": {"name": "r²SCAN+rVV10", "program": "dft"}, "notes": ["A learned potential took the relaxation's first steps, and DFT finished it. No distortion of lower symmetry was looked for, except any that an order of spins or orbitals brings, so the crystal may be unstable against one.", "The hull is built from a list of measured and predicted phases of these elements, in the same method. Most of those were relaxed by a learned potential and then loosely by DFT, which in a few left the potential's cell as it was.", "In our tests the cohesive energies of 22 transition metals missed by 0.4 eV per atom on average, and a compound carries its elements' errors in proportion.", "A label such as Se1 counts that element's sites, in the structure's order.", "The formation energy is relative to bcc K, antiferromagnetic δ-Mn (lower in r²SCAN+rVV10 than its usual form), ω-Zr (lower in r²SCAN+rVV10 than its usual form) and trigonal Se.", "Our list of phases has no other structure of this formula, so none was compared.", "Its gap is called direct or indirect in the zone of the magnetic cell, which is twice as large as the crystal's primitive cell and folds its bands.", "Without a U, the gap in r²SCAN+rVV10 of a compound with moments on an open d shell can be several times too narrow.", "r²SCAN+rVV10 can choose the wrong magnetic order, or give one to a crystal that really has none."], "structure": {"cell": {"a": 6.728, "b": 11.651, "c": 8.016, "beta": 106.03}, "sites": [["K", "4g", 0, 0.165, 0], ["Mn", "2c", 0, 0, 0.5], ["Zr", "4h", 0, 0.3329, 0.5], ["Se", "4i", 0.2745, 0, 0.3027], ["Se", "8j", 0.234, 0.1675, 0.697]], "relaxed_in": "r²SCAN+rVV10", "before_relaxation": {"source": "a calculated one from the Alexandria database", "space_group": "C2/m", "cell": {"a": 6.758, "b": 11.753, "c": 8.192, "beta": 106.01}, "sites": [["K", "4g", 0, 0.1656, 0], ["Mn", "2c", 0, 0, 0.5], ["Zr", "4h", 0, 0.3328, 0.5], ["Se", "4i", 0.2706, 0, 0.3072], ["Se", "8j", 0.2329, 0.1671, 0.6942]]}}, "values": {"formation_energy_eV_per_atom": -1.481, "energy_above_hull_meV_per_atom": 0, "cohesive_energy_eV_per_atom": 4.52, "band_gap_eV": 1.15, "gap_is_direct": true, "least_direct_gap_eV": 1.15, "density_g_per_cm3": 4.34, "volume_Å3_per_atom": 27.45, "magnetic_order": "antiferromagnetic", "kind_of_order_is_decided_in_this_method": true, "net_moment_μB_per_formula_unit": 0.0, "dimensions_of_bonding": 3, "is_polar": false, "nearest_neighbours_Å": {"Zr–Se": 2.69, "Mn–Se": 2.72, "K–Se": 3.24}, "neighbours": {"K": "6 Se at 3.24 Å", "Mn": "6 Se (4 at 2.72 and 2 at 2.74 Å) [MnSe₆ octahedron]", "Zr": "6 Se (2 at 2.69 and 4 at 2.70 Å) [ZrSe₆ octahedron]", "Se1": "2 Zr at 2.70 Å, 1 Mn at 2.74 Å and 2 K at 3.24 Å", "Se2": "2 Zr at 2.69 and 2.70 Å, 1 Mn at 2.72 Å and 2 K at 3.24 Å"}, "shortest_distances_of_other_pairs_Å": {"K–K": 3.85, "Mn–Zr": 3.88, "Zr–Zr": 3.88}, "lowest_mixture_of_other_formulas": [{"formula": "ZrSe2", "space_group": "P-3m1", "share_of_atoms": 0.364, "formation_energy_eV_per_atom": -1.57, "structure_is_from": "the Materials Project"}, {"formula": "K2ZrSe3", "space_group": "C2/m", "share_of_atoms": 0.364, "formation_energy_eV_per_atom": -1.59, "structure_is_by_analogy": true}, {"formula": "K2Mn3Se4", "space_group": "Ibam", "share_of_atoms": 0.273, "formation_energy_eV_per_atom": -1.179, "structure_is_by_analogy": true}], "energy_above_that_mixture_meV_per_atom": -10}, "notes_on_the_results": {"notes": ["Through its 6 Se, Mn shares edges with 6 Zr. Through its 6 Se, Zr shares edges with 3 Mn and 3 Zr. That count leaves out K.", "The relaxed crystal is itself among the listed phases, one from Alexandria."], "on_the_method": {"known_error": "On compounds with a large volume per atom in our tests, it missed measured formation enthalpies by 0.06 eV per atom and volumes by 1.7% on average. Its competing phases and elements may have used any of our builds. Put on one zero, their energies agreed within 0.13 meV per atom in nine of ten, but about one magnetic run in fifty ended in another state."}}, "run_times": {"relaxation_and_ground_state": ["The learned potential PET-OMat, first guess at the structure, which DFT may not use (11 atoms): 9 s on 4 vCPUs (AMD EPYC).", "r²SCAN+rVV10 single point, 6 runs (11 atoms, spin-polarised): from 15 s (30 k-points, light settings) to 21 s (42 k-points, light settings) on 4 vCPUs (Intel Xeon), summing to 1.7 min.", "r²SCAN+rVV10 single point, 8 runs (spin-polarised): from 11 s (22 atoms, 21 k-points, light settings) to 41 s (22 atoms, 90 k-points) on 16 vCPUs (Intel Xeon), summing to 2.4 min.", "r²SCAN+rVV10 relaxation (11 atoms, 30 k-points, spin-polarised, 5 steps): 13 s on 16 vCPUs (Intel Xeon).", "r²SCAN+rVV10 single point (22 atoms, 72 k-points, spin-polarised): 5.7 min on 32 vCPUs (Intel Xeon).", "r²SCAN+rVV10 single point with band energies, 2 runs (22 atoms, 90 k-points, spin-polarised): 54 s (bands at 26 k-points) and 2.2 min (bands at 100 k-points) on 16 vCPUs (Intel Xeon).", "Together these used 4.7 vCPU-hours."]}}